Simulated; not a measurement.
{"formula": "PbMgF6", "space_group": "R-3", "property": "relaxed structure and formation energy", "method": {"name": "r²SCAN", "program": "our DFT code", "known_error": "On oxides and halides in our tests, it missed measured formation enthalpies by 0.07 eV per atom and volumes by 1% on average. Its competing phases and elements may have used any of our builds. Put on one zero, their energies agreed within 0.13 meV per atom in nine of ten, but about one magnetic run in fifty ended in another state."}, "notes": ["A learned potential took the relaxation's first steps, and DFT finished it. No distortion of lower symmetry was looked for, except any that an order of spins or orbitals brings, so the crystal may be unstable against one.", "The values with spin–orbit coupling rest on a further run, with no atom moved. All the others leave it out. In our tests on four compounds of Pb, formation energies lay 0.12 eV per atom below measured enthalpies on average without the coupling, and 0.03 below with it.", "The hull is built from a list of measured and predicted phases of these elements, in the same method. Most of those were relaxed by a learned potential and then loosely by DFT, which in a few left the potential's cell as it was.", "Without spin–orbit coupling, which lowers free atoms of Tl, Pb, Bi and Po, the cohesive energy is too high.", "The formation energy is relative to fcc Pb, hcp Mg and F₂ molecules.", "The gap of a halide in r²SCAN is typically 25 to 35% too narrow, by our tests."], "caution": "Some of these results are doubtful; see the notes after them.", "values": {"formation_energy_eV_per_atom": -2.758, "energy_above_hull_meV_per_atom": 0, "cohesive_energy_eV_per_atom": 3.98, "band_gap_eV": 4.05, "gap_is_direct": false, "least_direct_gap_eV": 4.07, "density_g_per_cm3": 5.22, "volume_Å3_per_atom": 13.74, "magnetic_order": "none", "formation_energy_with_spin_orbit_eV_per_atom": -2.721, "band_gap_with_spin_orbit_eV": 4.07, "least_direct_gap_with_spin_orbit_eV": 4.09, "dimensions_of_bonding": 3, "is_polar": false, "nearest_neighbours_Å": {"Mg–F": 1.98, "Pb–F": 2.07}, "neighbours": {"Pb": "6 F at 2.07 Å [PbF₆ octahedron]", "Mg": "6 F at 1.98 Å [MgF₆ octahedron]", "F": "1 Mg at 1.98 Å and 1 Pb at 2.07 Å"}, "shortest_distances_of_other_pairs_Å": {"Pb–Mg": 3.81}, "lowest_mixture_of_other_formulas": [{"formula": "PbF4", "space_group": "I4_1/amd", "share_of_atoms": 0.625, "formation_energy_eV_per_atom": -2.059, "structure_is_from": "OQMD"}, {"formula": "MgF2", "space_group": "P4_2/mnm", "share_of_atoms": 0.375, "formation_energy_eV_per_atom": -3.835, "structure_is_from": "the Materials Project"}], "energy_above_that_mixture_meV_per_atom": -34}, "measured": ["Measured at an unlisted temperature: a = 5.250 Å and c = 13.960 Å (Homann and Hoppe, Zeitschrift für anorganische und allgemeine Chemie 368, 271, 1969; COD 1527518). The relaxed volume is 1.1% smaller. In the measured cell, the relaxed fractional coordinates put every atom within 0.06 Å of its measured place.", "Measured: volume 13.88 Å³/atom (diffraction)."], "structure": {"cell": {"a": 5.185, "c": 14.162}, "sites": [["Pb", "3a", 0, 0, 0], ["Mg", "3b", 0, 0, 0.5], ["F", "18f", 0.0093, 0.3714, 0.2482]], "relaxed_in": "r²SCAN", "before_relaxation": {"source": "a measured one from the Crystallography Open Database", "space_group": "R-3", "cell": {"a": 5.25, "c": 13.96}, "sites": [["Pb", "3a", 0, 0, 0], ["Mg", "3b", 0, 0, 0.5], ["F", "18f", 0.0143, 0.3657, 0.2467]]}}, "repeats": [{"of": "relaxation and ground state", "report": ["VASP relaxed PbMgF₆ again in r²SCAN, from our DFT code's structure but with its own starting spins, with VASP's own PAW files and energies of the elements. Our DFT code's values are in brackets.", "It has space group R-3, with a = 5.179 Å (5.185 Å), c = 14.141 Å (14.162 Å), and no atom shifted by more than 0.005 Å within the cell.", "Formation energy: −2.764 eV per atom (−2.758).", "Volume: 13.69 Å³ per atom (13.74).", "Gap: 4.01 eV (4.05)."], "run_times": {"this_calculation": ["The learned potential PET-OMat, finite-difference Hessian to precondition DFT's relaxation (8 atoms): 7 s on 4 vCPUs (Intel Xeon)."]}}], "notes_on_the_results": {"notes": ["Through its 6 F, Pb shares corners with 6 Mg. Through its 6 F, Mg shares corners with 6 Pb.", "The PbF₄ in the mixture lies 20 meV per atom below a measured form, which is in space group I4/mmm (COD 1528583).", "Learned potentials relaxed some other structures of this formula and put them higher, and DFT didn't calculate them, so one may still be lower. The nearest is in space group Fm-3m, and is estimated to lie about 30 meV per atom higher.", "The relaxed crystal is itself among the listed phases, one from the Materials Project, and the Materials Project or the COD lists a sample in its space group.", "No moments survive from a start with parallel spins.", "The band gap is indirect, from a point near k = (0.29, −0.12, 0.1) to Γ. The least direct gap lies at Γ. Here k is in the reciprocal axes of the conventional cell."]}, "run_times": {"relaxation_and_ground_state": ["Our DFT code, r²SCAN single point, 3 runs (8 atoms): from 5 s (4×4×4 k-mesh) to 8 s (7×7×7 k-mesh) on 4 vCPUs, summing to 19 s.", "Our DFT code, r²SCAN relaxation (8 atoms, 98 k-points, 7 steps): 6 s on 4 vCPUs (AMD EPYC).", "Our DFT code, r²SCAN single point with band energies, 2 runs (8 atoms, 98 k-points): 5 s (bands at 25 k-points) and 10 s (bands at 91 k-points) on 4 vCPUs.", "Our DFT code, r²SCAN+SOC single point with band energies (8 atoms, 4×4×4 k-mesh, bands at 8 k-points): 9 s on 4 vCPUs (AMD EPYC).", "Together these used 3.3 vCPU-minutes."]}}